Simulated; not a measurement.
{"material": "amorphous P₀.₈Ta₀.₂O₂.₅ on GaN", "family": "amorphous insulators on GaN and silicon carbide", "design": {"channel": "GaN", "host": "P", "guest": "Ta", "share": 0.2, "nitrogen": 0}, "what": "one periodic stack of amorphous P₀.₈Ta₀.₂O₂.₅ and GaN(0001), with two interfaces", "formula": "Ga120Ta6H18N120O84P24", "method": "Quenched from the melt with the learned potential PET-MAD, and partly relaxed in r²SCAN with the channel's inner planes held. The barriers use this stack's line-up, HSE06 edges for the channel, and dielectric-dependent PBE0 edges for the vibrating glass. The channel is two mirrored halves, whose backs are capped with hydrogen and face each other across a gap.", "check_against_measurements": {"summary": "Barriers for holes were compared with 18 photoemission values from three groups, mostly of simple oxides on GaN. A change of insulator within one group's values was 0.63 eV off, against 1.03 eV for predicting no change, but among the metal oxides alone it was hardly better than predicting no change. Barriers for electrons failed the same check (1.6 eV off, no better than no change), and oxynitrides, the interface's own dipole and the other properties are unchecked.", "properties": {"barrier for holes": {"bar": "missed, with an error in a change of 0.63 eV, where 0.5 was allowed and predicting no change gives 1.03", "least_change_taken_as_resolved": "0.65 eV"}}, "failed": {"barrier for electrons": "an error in a change of 1.63 eV, against a bar of 0.50 and 1.60 for predicting no change"}}, "known_limit": "Against 12 measured cases on GaN and SiC, ten of this method's conduction edges were within about 0.8 eV, as often high as low. MgO's was about 3 eV too low, and that of an oxide of Al and Ti 1.5 eV too high. So a change in the barrier for electrons between insulators was no better than predicting none.", "caveats": ["By our own rule, a cell is partly crystallised if its cations' strongest Bragg peak is over half a perfect crystal's. Glassy ones have 0.15 to 0.4 of it, and some lie between.", "The hybrid's gaps of these glasses can miss those of real films by about 2 eV either way. Silica's is 9.9 eV against a measured 8.9 (Afanas'ev and Stesmans, 2000), and MgO's barriers on GaN are 2.3 eV for holes and 0.1 for electrons, against a measured 1.2 and 2.8 (Supardan and colleagues, 2019)."], "quench_ps": 13.8, "partly_crystallised": false, "strongest_bragg_peak_of_the_cations": 0.235, "barriers_ev": {"electrons": 3.38, "holes": 0.828}, "r2scan_gap_at_one_k_point_ev": 1.539, "largest_force_left_ev_angstrom": 0.19, "structure_from_learned_potential": {"lattice_angstrom": [[9.567, 5.524, 0.0], [-9.567, 5.524, 0.0], [0.0, 0.0, 50.789]], "sites_fractional": [["Ga", 0.0001, 0.5039, 0.5511], ["Ga", 0.1667, 0.8317, 0.5518], ["Ga", 0.9968, 0.9935, 0.555], ["Ga", 0.1635, 0.3479, 0.5548], ["Ga", 0.3344, 0.6702, 0.5521], ["Ga", 0.3338, 0.173, 0.5528], ["Ga", 0.5024, 0.5078, 0.5522], ["Ga", 0.6664, 0.8404, 0.552], ["Ga", 0.4969, 0.0041, 0.5514], ["Ga", 0.6672, 0.3363, 0.548], ["Ga", 0.8285, 0.6597, 0.5511], ["Ga", 0.8285, 0.1654, 0.5526], ["N", 0.1689, 0.6677, 0.5387], ["N", 0.3285, 0.0033, 0.5397], ["N", 0.1624, 0.1716, 0.544], ["N", 0.3337, 0.502, 0.5401], ["N", 0.4989, 0.8384, 0.5398], ["N", 0.4976, 0.3393, 0.539], ["N", 0.6673, 0.6745, 0.5394], ["N", 0.8377, 0.0029, 0.5403], ["N", 0.6652, 0.1652, 0.5384], ["N", 0.8324, 0.4992, 0.5372], ["N", 0.9975, 0.8298, 0.5404], ["N", 0.9933, 0.3325, 0.5402], ["Ga", 0.1672, 0.6668, 0.5009], ["Ga", 0.3326, 0.0003, 0.5013], ["Ga", 0.1656, 0.1675, 0.5028], ["Ga", 0.3333, 0.4999, 0.5016], ["Ga", 0.4997, 0.8338, 0.5013], ["Ga", 0.499, 0.3344, 0.5009], ["Ga", 0.6666, 0.6678, 0.5012], ["Ga", 0.8344, 0.0004, 0.5017], ["Ga", 0.6669, 0.1657, 0.5006], ["Ga", 0.8338, 0.5003, 0.5], ["Ga", 0.9997, 0.8329, 0.5016], ["Ga", 0.9989, 0.333, 0.5016], ["N", 0.0, 0.5, 0.4887], ["N", 0.1667, 0.8333, 0.4887], ["N", 0.0, 0.0, 0.4887], ["N", 0.1667, 0.3333, 0.4887], ["N", 0.3333, 0.6667, 0.4887], ["N", 0.3333, 0.1667, 0.4887], ["N", 0.5, 0.5, 0.4887], ["N", 0.6667, 0.8333, 0.4887], ["N", 0.5, 0.0, 0.4887], ["N", 0.6667, 0.3333, 0.4887], ["N", 0.8333, 0.6667, 0.4887], ["N", 0.8333, 0.1667, 0.4887], ["Ga", 0.0, 0.5, 0.4502], ["Ga", 0.1667, 0.8333, 0.4502], ["Ga", 0.0, 0.0, 0.4502], ["Ga", 0.1667, 0.3333, 0.4502], ["Ga", 0.3333, 0.6667, 0.4502], ["Ga", 0.3333, 0.1667, 0.4502], ["Ga", 0.5, 0.5, 0.4502], ["Ga", 0.6667, 0.8333, 0.4502], ["Ga", 0.5, 0.0, 0.4502], ["Ga", 0.6667, 0.3333, 0.4502], ["Ga", 0.8333, 0.6667, 0.4502], ["Ga", 0.8333, 0.1667, 0.4502], ["N", 0.1667, 0.6667, 0.4376], ["N", 0.3333, 1.0, 0.4376], ["N", 0.1667, 0.1667, 0.4376], ["N", 0.3333, 0.5, 0.4376], ["N", 0.5, 0.8333, 0.4376], ["N", 0.5, 0.3333, 0.4376], ["N", 0.6667, 0.6667, 0.4376], ["N", 0.8333, 1.0, 0.4376], ["N", 0.6667, 0.1667, 0.4376], ["N", 0.8333, 0.5, 0.4376], ["N", 0.0, 0.8333, 0.4376], ["N", 1.0, 0.3333, 0.4376], ["Ga", 0.1667, 0.6667, 0.399], ["Ga", 0.3333, 1.0, 0.399], ["Ga", 0.1667, 0.1667, 0.399], ["Ga", 0.3333, 0.5, 0.399], ["Ga", 0.5, 0.8333, 0.399], ["Ga", 0.5, 0.3333, 0.399], ["Ga", 0.6667, 0.6667, 0.399], ["Ga", 0.8333, 1.0, 0.399], ["Ga", 0.6667, 0.1667, 0.399], ["Ga", 0.8333, 0.5, 0.399], ["Ga", 0.0, 0.8333, 0.399], ["Ga", 1.0, 0.3333, 0.399], ["N", 0.0, 0.5, 0.3864], ["N", 0.1667, 0.8333, 0.3864], ["N", 0.0, 0.0, 0.3864], ["N", 0.1667, 0.3333, 0.3864], ["N", 0.3333, 0.6667, 0.3864], ["N", 0.3333, 0.1667, 0.3864], ["N", 0.5, 0.5, 0.3864], ["N", 0.6667, 0.8333, 0.3864], ["N", 0.5, 0.0, 0.3864], ["N", 0.6667, 0.3333, 0.3864], ["N", 0.8333, 0.6667, 0.3864], ["N", 0.8333, 0.1667, 0.3864], ["Ga", 0.0, 0.5, 0.3479], ["Ga", 0.1667, 0.8333, 0.3479], ["Ga", 0.0, 0.0, 0.3479], ["Ga", 0.1667, 0.3333, 0.3479], ["Ga", 0.3333, 0.6667, 0.3479], ["Ga", 0.3333, 0.1667, 0.3479], ["Ga", 0.5, 0.5, 0.3479], ["Ga", 0.6667, 0.8333, 0.3479], ["Ga", 0.5, 0.0, 0.3479], ["Ga", 0.6667, 0.3333, 0.3479], ["Ga", 0.8333, 0.6667, 0.3479], ["Ga", 0.8333, 0.1667, 0.3479], ["N", 0.1667, 0.6667, 0.3353], ["N", 0.3333, 1.0, 0.3353], ["N", 0.1667, 0.1667, 0.3353], ["N", 0.3333, 0.5, 0.3353], ["N", 0.5, 0.8333, 0.3353], ["N", 0.5, 0.3333, 0.3353], ["N", 0.6667, 0.6667, 0.3353], ["N", 0.8333, 1.0, 0.3353], ["N", 0.6667, 0.1667, 0.3353], ["N", 0.8333, 0.5, 0.3353], ["N", 0.0, 0.8333, 0.3353], ["N", 1.0, 0.3333, 0.3353], ["H", 0.3333, 1.0, 0.3152], ["H", 0.1667, 0.1667, 0.3152], ["H", 0.3333, 0.5, 0.3152], ["H", 0.5, 0.8333, 0.3152], ["H", 0.6667, 0.6667, 0.3152], ["H", 0.6667, 0.1667, 0.3152], ["H", 0.8333, 0.5, 0.3152], ["H", 0.0, 0.8333, 0.3152], ["H", 1.0, 0.3333, 0.3152], ["Ga", 0.0021, 0.4985, 0.0007], ["Ga", 0.168, 0.8346, 0.999], ["Ga", 0.0006, 0.003, 0.0002], ["Ga", 0.1655, 0.3306, 0.0031], ["Ga", 0.3339, 0.663, 0.0008], ["Ga", 0.331, 0.1657, 0.001], ["Ga", 0.4993, 0.495, 0.9999], ["Ga", 0.6642, 0.8292, 0.0006], ["Ga", 0.4988, 0.9951, 0.0021], ["Ga", 0.6712, 0.3301, 0.0], ["Ga", 0.8309, 0.6663, 0.9982], ["Ga", 0.8308, 0.1618, 0.0008], ["N", 0.1682, 0.6692, 0.0122], ["N", 0.332, 0.9984, 0.0124], ["N", 0.1657, 0.1657, 0.0144], ["N", 0.3352, 0.4973, 0.0135], ["N", 0.4982, 0.8279, 0.0134], ["N", 0.5036, 0.3301, 0.0119], ["N", 0.6654, 0.6624, 0.0126], ["N", 0.8307, 0.9959, 0.0127], ["N", 0.6643, 0.1621, 0.0134], ["N", 0.8359, 0.5024, 0.0115], ["N", 0.9998, 0.8328, 0.0108], ["N", 0.9959, 0.3294, 0.0135], ["Ga", 0.1672, 0.6676, 0.051], ["Ga", 0.3327, 0.9996, 0.0511], ["Ga", 0.1664, 0.1663, 0.052], ["Ga", 0.3344, 0.5001, 0.0516], ["Ga", 0.5, 0.8321, 0.0516], ["Ga", 0.5008, 0.3332, 0.0508], ["Ga", 0.6668, 0.666, 0.0509], ["Ga", 0.8331, 0.9994, 0.0512], ["Ga", 0.6665, 0.1664, 0.0515], ["Ga", 0.8338, 0.501, 0.0506], ["Ga", 0.9998, 0.833, 0.0503], ["Ga", 0.9991, 0.3327, 0.0517], ["N", 0.0, 0.5, 0.0637], ["N", 0.1667, 0.8333, 0.0637], ["N", 0.0, 0.0, 0.0637], ["N", 0.1667, 0.3333, 0.0637], ["N", 0.3333, 0.6667, 0.0637], ["N", 0.3333, 0.1667, 0.0637], ["N", 0.5, 0.5, 0.0637], ["N", 0.6667, 0.8333, 0.0637], ["N", 0.5, 0.0, 0.0637], ["N", 0.6667, 0.3333, 0.0637], ["N", 0.8333, 0.6667, 0.0637], ["N", 0.8333, 0.1667, 0.0637], ["Ga", 0.0, 0.5, 0.1023], ["Ga", 0.1667, 0.8333, 0.1023], ["Ga", 0.0, 0.0, 0.1023], ["Ga", 0.1667, 0.3333, 0.1023], ["Ga", 0.3333, 0.6667, 0.1023], ["Ga", 0.3333, 0.1667, 0.1023], ["Ga", 0.5, 0.5, 0.1023], ["Ga", 0.6667, 0.8333, 0.1023], ["Ga", 0.5, 0.0, 0.1023], ["Ga", 0.6667, 0.3333, 0.1023], ["Ga", 0.8333, 0.6667, 0.1023], ["Ga", 0.8333, 0.1667, 0.1023], ["N", 0.1667, 0.6667, 0.1149], ["N", 0.3333, 1.0, 0.1149], ["N", 0.1667, 0.1667, 0.1149], ["N", 0.3333, 0.5, 0.1149], ["N", 0.5, 0.8333, 0.1149], ["N", 0.5, 0.3333, 0.1149], ["N", 0.6667, 0.6667, 0.1149], ["N", 0.8333, 1.0, 0.1149], ["N", 0.6667, 0.1667, 0.1149], ["N", 0.8333, 0.5, 0.1149], ["N", 0.0, 0.8333, 0.1149], ["N", 1.0, 0.3333, 0.1149], ["Ga", 0.1667, 0.6667, 0.1534], ["Ga", 0.3333, 1.0, 0.1534], ["Ga", 0.1667, 0.1667, 0.1534], ["Ga", 0.3333, 0.5, 0.1534], ["Ga", 0.5, 0.8333, 0.1534], ["Ga", 0.5, 0.3333, 0.1534], ["Ga", 0.6667, 0.6667, 0.1534], ["Ga", 0.8333, 1.0, 0.1534], ["Ga", 0.6667, 0.1667, 0.1534], ["Ga", 0.8333, 0.5, 0.1534], ["Ga", 0.0, 0.8333, 0.1534], ["Ga", 1.0, 0.3333, 0.1534], ["N", 0.0, 0.5, 0.166], ["N", 0.1667, 0.8333, 0.166], ["N", 0.0, 0.0, 0.166], ["N", 0.1667, 0.3333, 0.166], ["N", 0.3333, 0.6667, 0.166], ["N", 0.3333, 0.1667, 0.166], ["N", 0.5, 0.5, 0.166], ["N", 0.6667, 0.8333, 0.166], ["N", 0.5, 0.0, 0.166], ["N", 0.6667, 0.3333, 0.166], ["N", 0.8333, 0.6667, 0.166], ["N", 0.8333, 0.1667, 0.166], ["Ga", 0.0, 0.5, 0.2045], ["Ga", 0.1667, 0.8333, 0.2045], ["Ga", 0.0, 0.0, 0.2045], ["Ga", 0.1667, 0.3333, 0.2045], ["Ga", 0.3333, 0.6667, 0.2045], ["Ga", 0.3333, 0.1667, 0.2045], ["Ga", 0.5, 0.5, 0.2045], ["Ga", 0.6667, 0.8333, 0.2045], ["Ga", 0.5, 0.0, 0.2045], ["Ga", 0.6667, 0.3333, 0.2045], ["Ga", 0.8333, 0.6667, 0.2045], ["Ga", 0.8333, 0.1667, 0.2045], ["N", 0.1667, 0.6667, 0.2172], ["N", 0.3333, 1.0, 0.2172], ["N", 0.1667, 0.1667, 0.2172], ["N", 0.3333, 0.5, 0.2172], ["N", 0.5, 0.8333, 0.2172], ["N", 0.5, 0.3333, 0.2172], ["N", 0.6667, 0.6667, 0.2172], ["N", 0.8333, 1.0, 0.2172], ["N", 0.6667, 0.1667, 0.2172], ["N", 0.8333, 0.5, 0.2172], ["N", 0.0, 0.8333, 0.2172], ["N", 1.0, 0.3333, 0.2172], ["H", 0.3333, 1.0, 0.2372], ["H", 0.1667, 0.1667, 0.2372], ["H", 0.3333, 0.5, 0.2372], ["H", 0.5, 0.8333, 0.2372], ["H", 0.6667, 0.6667, 0.2372], ["H", 0.6667, 0.1667, 0.2372], ["H", 0.8333, 0.5, 0.2372], ["H", 0.0, 0.8333, 0.2372], ["H", 1.0, 0.3333, 0.2372], ["O", 0.8469, 0.0004, 0.6234], ["O", 0.6218, 1.0, 0.624], ["O", 0.1091, 0.9649, 0.6413], ["O", 0.1427, 0.4339, 0.5856], ["O", 0.368, 0.9815, 0.9276], ["O", 0.1517, 0.9897, 0.924], ["O", 0.1523, 0.6015, 0.6758], ["P", 0.757, 0.2321, 0.9479], ["O", 0.6843, 0.78, 0.7067], ["P", 0.7374, 0.0073, 0.6057], ["O", 0.3798, 0.1929, 0.5892], ["O", 0.0158, 0.0489, 0.9653], ["P", 0.2086, 0.8951, 0.933], ["O", 0.5168, 0.1078, 0.6876], ["O", 0.0459, 0.4944, 0.9655], ["O", 0.96, 0.0247, 0.8746], ["O", 0.2649, 0.1091, 0.6782], ["P", 0.4826, 0.4151, 0.9356], ["O", 0.0459, 0.2104, 0.9216], ["Ta", 0.012, 0.3351, 0.9021], ["O", 0.357, 0.9983, 0.6443], ["O", 0.9575, 0.8077, 0.8466], ["O", 0.5605, 0.6677, 0.6707], ["P", 0.0321, 0.7256, 0.8387], ["O", 0.6521, 0.809, 0.9646], ["P", 0.2434, 0.8261, 0.7949], ["O", 0.2713, 0.696, 0.7982], ["O", 0.5574, 0.5566, 0.9193], ["O", 0.5193, 0.549, 0.5887], ["O", 0.9305, 0.7072, 0.895], ["P", 0.1688, 0.6091, 0.7736], ["O", 0.5124, 0.5009, 0.9634], ["O", 0.1727, 0.8432, 0.961], ["O", 0.7938, 0.8229, 0.9126], ["O", 0.167, 0.3515, 0.9662], ["O", 0.1754, 0.8435, 0.6756], ["O", 0.0944, 0.2956, 0.872], ["O", 0.5493, 0.6421, 0.8337], ["O", 0.4984, 0.8637, 0.7418], ["O", 0.6236, 0.3525, 0.6663], ["O", 0.4912, 0.0447, 0.5873], ["P", 0.5389, 0.6299, 0.7022], ["O", 0.173, 0.8154, 0.5881], ["O", 0.6215, 0.1249, 0.9324], ["O", 0.1448, 0.6181, 0.6181], ["O", 0.1331, 0.7355, 0.7715], ["O", 0.8132, 0.425, 0.6299], ["P", 0.9552, 0.1557, 0.862], ["O", 0.8295, 0.8408, 0.6633], ["O", 0.4454, 0.4093, 0.8634], ["O", 0.1689, 0.482, 0.9253], ["O", 0.9802, 0.9345, 0.5903], ["O", 0.7096, 0.8612, 0.8585], ["P", 0.3782, 0.7461, 0.7301], ["P", 0.0468, 0.6751, 0.8916], ["O", 0.2696, 0.6289, 0.7495], ["Ta", 0.161, 0.1578, 0.9421], ["P", 0.551, 0.7701, 0.8502], ["O", 0.3438, 0.6773, 0.5879], ["P", 0.0667, 0.6807, 0.6026], ["O", 0.2793, 0.7793, 0.7128], ["O", 0.0612, 0.466, 0.7769], ["O", 0.1531, 0.8271, 0.8194], ["O", 0.3085, 0.6182, 0.9648], ["O", 0.7311, 0.3269, 0.9658], ["O", 0.7401, 0.3234, 0.708], ["P", 0.6528, 0.5824, 0.6035], ["O", 0.2969, 0.5105, 0.6274], ["O", 0.8603, 0.3141, 0.9264], ["O", 0.6664, 0.8796, 0.5875], ["O", 0.4817, 0.8421, 0.8402], ["O", 0.5298, 0.5024, 0.7113], ["O", 0.6919, 0.6264, 0.8701], ["O", 0.486, 0.6627, 0.875], ["O", 0.4141, 0.6527, 0.7108], ["O", 0.8578, 0.1818, 0.8819], ["O", 0.979, 0.7191, 0.6205], ["P", 0.6971, 0.8193, 0.6759], ["O", 0.4802, 0.952, 0.9669], ["O", 0.3937, 0.8237, 0.67], ["O", 0.7279, 0.719, 0.6188], ["O", 0.3256, 0.3383, 0.9285], ["O", 0.8137, 0.6765, 0.9616], ["Ta", 0.6941, 0.7093, 0.941], ["O", 0.9281, 0.143, 0.834], ["P", 0.5356, 0.5588, 0.8615], ["Ta", 0.8436, 0.8212, 0.8755], ["O", 0.5526, 0.218, 0.6257], ["O", 0.2951, 0.1677, 0.9663], ["O", 0.6435, 0.3072, 0.5834], ["O", 0.7563, 0.5825, 0.584], ["O", 0.9494, 0.5805, 0.8309], ["P", 0.502, 0.9681, 0.9372], ["O", 0.0159, 0.5266, 0.8927], ["O", 0.9748, 0.5695, 0.5827], ["O", 0.5163, 0.8649, 0.9219], ["O", 0.6618, 0.9328, 0.6715], ["O", 0.8052, 0.1474, 0.9644], ["P", 0.6613, 0.2502, 0.685], ["O", 0.1577, 0.763, 0.9146], ["O", 0.3547, 0.965, 0.7891], ["O", 0.5499, 0.3308, 0.9337], ["O", 0.6034, 0.4633, 0.6252], ["P", 0.669, 0.3744, 0.6368], ["Ta", 0.9292, 0.873, 0.6247], ["P", 0.2422, 0.7476, 0.6818], ["O", 0.8073, 0.1425, 0.5893], ["P", 0.5127, 0.1867, 0.5956], ["O", 0.7153, 0.1892, 0.6627], ["Ta", 0.5348, 0.0066, 0.6572], ["P", 0.2407, 0.5529, 0.6058], ["O", 0.1266, 0.7456, 0.8654], ["P", 0.2339, 0.993, 0.6608], ["P", 0.1746, 0.4897, 0.955]]}, "structure_after_r2scan": {"lattice_angstrom": [[9.567, 5.524, 0.0], [-9.567, 5.524, 0.0], [0.0, 0.0, 50.789]], "sites_fractional": [["Ga", 0.9999, 0.5021, 0.5507], ["Ga", 0.1671, 0.8288, 0.5521], ["Ga", 0.998, 0.9906, 0.5557], ["Ga", 0.1665, 0.3464, 0.5554], ["Ga", 0.3356, 0.6682, 0.552], ["Ga", 0.3345, 0.1702, 0.553], ["Ga", 0.5038, 0.5055, 0.5528], ["Ga", 0.668, 0.8382, 0.5518], ["Ga", 0.4979, 0.002, 0.5514], ["Ga", 0.668, 0.3341, 0.5483], ["Ga", 0.8291, 0.6585, 0.5511], ["Ga", 0.8305, 0.1626, 0.5531], ["N", 0.1698, 0.6656, 0.5386], ["N", 0.329, 0.0007, 0.5398], ["N", 0.1634, 0.1695, 0.5441], ["N", 0.3359, 0.5005, 0.5401], ["N", 0.5004, 0.8369, 0.5398], ["N", 0.4983, 0.3372, 0.5392], ["N", 0.6676, 0.6718, 0.5395], ["N", 0.8396, 0.0009, 0.5402], ["N", 0.6675, 0.1637, 0.5386], ["N", 0.8326, 0.4977, 0.5373], ["N", 0.9986, 0.8279, 0.5404], ["N", 0.9958, 0.3313, 0.5408], ["Ga", 0.1674, 0.6669, 0.5009], ["Ga", 0.3325, 1.0, 0.5014], ["Ga", 0.1655, 0.1672, 0.503], ["Ga", 0.3336, 0.4997, 0.5018], ["Ga", 0.4999, 0.8337, 0.5014], ["Ga", 0.499, 0.3342, 0.5011], ["Ga", 0.6665, 0.6673, 0.5013], ["Ga", 0.8349, 0.0003, 0.5018], ["Ga", 0.6673, 0.1656, 0.5008], ["Ga", 0.8337, 0.5001, 0.5], ["Ga", 0.9998, 0.8329, 0.5018], ["Ga", 0.9992, 0.3326, 0.5019], ["N", 0.0, 0.5, 0.4887], ["N", 0.1667, 0.8333, 0.4887], ["N", 0.0, 0.0, 0.4887], ["N", 0.1667, 0.3333, 0.4887], ["N", 0.3333, 0.6667, 0.4887], ["N", 0.3333, 0.1667, 0.4887], ["N", 0.5, 0.5, 0.4887], ["N", 0.6667, 0.8333, 0.4887], ["N", 0.5, 0.0, 0.4887], ["N", 0.6667, 0.3333, 0.4887], ["N", 0.8333, 0.6667, 0.4887], ["N", 0.8333, 0.1667, 0.4887], ["Ga", 0.0, 0.5, 0.4502], ["Ga", 0.1667, 0.8333, 0.4502], ["Ga", 0.0, 0.0, 0.4502], ["Ga", 0.1667, 0.3333, 0.4502], ["Ga", 0.3333, 0.6667, 0.4502], ["Ga", 0.3333, 0.1667, 0.4502], ["Ga", 0.5, 0.5, 0.4502], ["Ga", 0.6667, 0.8333, 0.4502], ["Ga", 0.5, 0.0, 0.4502], ["Ga", 0.6667, 0.3333, 0.4502], ["Ga", 0.8333, 0.6667, 0.4502], ["Ga", 0.8333, 0.1667, 0.4502], ["N", 0.1667, 0.6667, 0.4376], ["N", 0.3333, 1.0, 0.4376], ["N", 0.1667, 0.1667, 0.4376], ["N", 0.3333, 0.5, 0.4376], ["N", 0.5, 0.8333, 0.4376], ["N", 0.5, 0.3333, 0.4376], ["N", 0.6667, 0.6667, 0.4376], ["N", 0.8333, 1.0, 0.4376], ["N", 0.6667, 0.1667, 0.4376], ["N", 0.8333, 0.5, 0.4376], ["N", 0.0, 0.8333, 0.4376], ["N", 1.0, 0.3333, 0.4376], ["Ga", 0.1667, 0.6667, 0.399], ["Ga", 0.3333, 1.0, 0.399], ["Ga", 0.1667, 0.1667, 0.399], ["Ga", 0.3333, 0.5, 0.399], ["Ga", 0.5, 0.8333, 0.399], ["Ga", 0.5, 0.3333, 0.399], ["Ga", 0.6667, 0.6667, 0.399], ["Ga", 0.8333, 1.0, 0.399], ["Ga", 0.6667, 0.1667, 0.399], ["Ga", 0.8333, 0.5, 0.399], ["Ga", 0.0, 0.8333, 0.399], ["Ga", 1.0, 0.3333, 0.399], ["N", 0.0, 0.5, 0.3864], ["N", 0.1667, 0.8333, 0.3864], ["N", 0.0, 0.0, 0.3864], ["N", 0.1667, 0.3333, 0.3864], ["N", 0.3333, 0.6667, 0.3864], ["N", 0.3333, 0.1667, 0.3864], ["N", 0.5, 0.5, 0.3864], ["N", 0.6667, 0.8333, 0.3864], ["N", 0.5, 0.0, 0.3864], ["N", 0.6667, 0.3333, 0.3864], ["N", 0.8333, 0.6667, 0.3864], ["N", 0.8333, 0.1667, 0.3864], ["Ga", 0.0, 0.5, 0.3479], ["Ga", 0.1667, 0.8333, 0.3479], ["Ga", 0.0, 0.0, 0.3479], ["Ga", 0.1667, 0.3333, 0.3479], ["Ga", 0.3333, 0.6667, 0.3479], ["Ga", 0.3333, 0.1667, 0.3479], ["Ga", 0.5, 0.5, 0.3479], ["Ga", 0.6667, 0.8333, 0.3479], ["Ga", 0.5, 0.0, 0.3479], ["Ga", 0.6667, 0.3333, 0.3479], ["Ga", 0.8333, 0.6667, 0.3479], ["Ga", 0.8333, 0.1667, 0.3479], ["N", 0.1667, 0.6667, 0.3353], ["N", 0.3333, 1.0, 0.3353], ["N", 0.1667, 0.1667, 0.3353], ["N", 0.3333, 0.5, 0.3353], ["N", 0.5, 0.8333, 0.3353], ["N", 0.5, 0.3333, 0.3353], ["N", 0.6667, 0.6667, 0.3353], ["N", 0.8333, 1.0, 0.3353], ["N", 0.6667, 0.1667, 0.3353], ["N", 0.8333, 0.5, 0.3353], ["N", 0.0, 0.8333, 0.3353], ["N", 1.0, 0.3333, 0.3353], ["H", 0.3333, 1.0, 0.3152], ["H", 0.1667, 0.1667, 0.3152], ["H", 0.3333, 0.5, 0.3152], ["H", 0.5, 0.8333, 0.3152], ["H", 0.6667, 0.6667, 0.3152], ["H", 0.6667, 0.1667, 0.3152], ["H", 0.8333, 0.5, 0.3152], ["H", 0.0, 0.8333, 0.3152], ["H", 1.0, 0.3333, 0.3152], ["Ga", 0.0029, 0.5004, 0.0007], ["Ga", 0.1692, 0.837, 0.9988], ["Ga", 0.0019, 0.0058, 0.9996], ["Ga", 0.1667, 0.3328, 0.0027], ["Ga", 0.3349, 0.6654, 0.0008], ["Ga", 0.332, 0.1683, 0.0006], ["Ga", 0.501, 0.4976, 0.9995], ["Ga", 0.665, 0.8308, 0.0002], ["Ga", 0.4999, 0.9973, 0.0019], ["Ga", 0.6727, 0.3317, 0.9997], ["Ga", 0.8327, 0.6686, 0.9984], ["Ga", 0.8321, 0.1637, 0.0003], ["N", 0.1691, 0.6715, 0.0124], ["N", 0.3334, 0.001, 0.0123], ["N", 0.1665, 0.1681, 0.0144], ["N", 0.3366, 0.4992, 0.0134], ["N", 0.4994, 0.83, 0.0133], ["N", 0.5054, 0.3326, 0.0117], ["N", 0.6666, 0.6643, 0.0127], ["N", 0.8318, 0.9979, 0.0125], ["N", 0.666, 0.164, 0.0133], ["N", 0.8369, 0.5039, 0.0117], ["N", 0.0016, 0.8358, 0.0109], ["N", 0.9973, 0.3311, 0.0133], ["Ga", 0.1672, 0.668, 0.0509], ["Ga", 0.3328, 0.9999, 0.051], ["Ga", 0.1663, 0.1666, 0.0518], ["Ga", 0.3345, 0.5001, 0.0514], ["Ga", 0.5001, 0.8324, 0.0514], ["Ga", 0.501, 0.3335, 0.0506], ["Ga", 0.6668, 0.6662, 0.0508], ["Ga", 0.8332, 0.9997, 0.0509], ["Ga", 0.6668, 0.1666, 0.0514], ["Ga", 0.8339, 0.5012, 0.0506], ["Ga", 0.0001, 0.8336, 0.0502], ["Ga", 0.9992, 0.3327, 0.0515], ["N", 0.0, 0.5, 0.0637], ["N", 0.1667, 0.8333, 0.0637], ["N", 0.0, 0.0, 0.0637], ["N", 0.1667, 0.3333, 0.0637], ["N", 0.3333, 0.6667, 0.0637], ["N", 0.3333, 0.1667, 0.0637], ["N", 0.5, 0.5, 0.0637], ["N", 0.6667, 0.8333, 0.0637], ["N", 0.5, 0.0, 0.0637], ["N", 0.6667, 0.3333, 0.0637], ["N", 0.8333, 0.6667, 0.0637], ["N", 0.8333, 0.1667, 0.0637], ["Ga", 0.0, 0.5, 0.1023], ["Ga", 0.1667, 0.8333, 0.1023], ["Ga", 0.0, 0.0, 0.1023], ["Ga", 0.1667, 0.3333, 0.1023], ["Ga", 0.3333, 0.6667, 0.1023], ["Ga", 0.3333, 0.1667, 0.1023], ["Ga", 0.5, 0.5, 0.1023], ["Ga", 0.6667, 0.8333, 0.1023], ["Ga", 0.5, 0.0, 0.1023], ["Ga", 0.6667, 0.3333, 0.1023], ["Ga", 0.8333, 0.6667, 0.1023], ["Ga", 0.8333, 0.1667, 0.1023], ["N", 0.1667, 0.6667, 0.1149], ["N", 0.3333, 1.0, 0.1149], ["N", 0.1667, 0.1667, 0.1149], ["N", 0.3333, 0.5, 0.1149], ["N", 0.5, 0.8333, 0.1149], ["N", 0.5, 0.3333, 0.1149], ["N", 0.6667, 0.6667, 0.1149], ["N", 0.8333, 1.0, 0.1149], ["N", 0.6667, 0.1667, 0.1149], ["N", 0.8333, 0.5, 0.1149], ["N", 0.0, 0.8333, 0.1149], ["N", 1.0, 0.3333, 0.1149], ["Ga", 0.1667, 0.6667, 0.1534], ["Ga", 0.3333, 1.0, 0.1534], ["Ga", 0.1667, 0.1667, 0.1534], ["Ga", 0.3333, 0.5, 0.1534], ["Ga", 0.5, 0.8333, 0.1534], ["Ga", 0.5, 0.3333, 0.1534], ["Ga", 0.6667, 0.6667, 0.1534], ["Ga", 0.8333, 1.0, 0.1534], ["Ga", 0.6667, 0.1667, 0.1534], ["Ga", 0.8333, 0.5, 0.1534], ["Ga", 0.0, 0.8333, 0.1534], ["Ga", 1.0, 0.3333, 0.1534], ["N", 0.0, 0.5, 0.166], ["N", 0.1667, 0.8333, 0.166], ["N", 0.0, 0.0, 0.166], ["N", 0.1667, 0.3333, 0.166], ["N", 0.3333, 0.6667, 0.166], ["N", 0.3333, 0.1667, 0.166], ["N", 0.5, 0.5, 0.166], ["N", 0.6667, 0.8333, 0.166], ["N", 0.5, 0.0, 0.166], ["N", 0.6667, 0.3333, 0.166], ["N", 0.8333, 0.6667, 0.166], ["N", 0.8333, 0.1667, 0.166], ["Ga", 0.0, 0.5, 0.2045], ["Ga", 0.1667, 0.8333, 0.2045], ["Ga", 0.0, 0.0, 0.2045], ["Ga", 0.1667, 0.3333, 0.2045], ["Ga", 0.3333, 0.6667, 0.2045], ["Ga", 0.3333, 0.1667, 0.2045], ["Ga", 0.5, 0.5, 0.2045], ["Ga", 0.6667, 0.8333, 0.2045], ["Ga", 0.5, 0.0, 0.2045], ["Ga", 0.6667, 0.3333, 0.2045], ["Ga", 0.8333, 0.6667, 0.2045], ["Ga", 0.8333, 0.1667, 0.2045], ["N", 0.1667, 0.6667, 0.2172], ["N", 0.3333, 1.0, 0.2172], ["N", 0.1667, 0.1667, 0.2172], ["N", 0.3333, 0.5, 0.2172], ["N", 0.5, 0.8333, 0.2172], ["N", 0.5, 0.3333, 0.2172], ["N", 0.6667, 0.6667, 0.2172], ["N", 0.8333, 1.0, 0.2172], ["N", 0.6667, 0.1667, 0.2172], ["N", 0.8333, 0.5, 0.2172], ["N", 0.0, 0.8333, 0.2172], ["N", 1.0, 0.3333, 0.2172], ["H", 0.3333, 1.0, 0.2372], ["H", 0.1667, 0.1667, 0.2372], ["H", 0.3333, 0.5, 0.2372], ["H", 0.5, 0.8333, 0.2372], ["H", 0.6667, 0.6667, 0.2372], ["H", 0.6667, 0.1667, 0.2372], ["H", 0.8333, 0.5, 0.2372], ["H", 0.0, 0.8333, 0.2372], ["H", 1.0, 0.3333, 0.2372], ["O", 0.8504, 0.99, 0.6241], ["O", 0.623, 0.9876, 0.6232], ["O", 0.1164, 0.9508, 0.6422], ["O", 0.1566, 0.4248, 0.5877], ["O", 0.3731, 0.9901, 0.9279], ["O", 0.1564, 0.9986, 0.9241], ["O", 0.1331, 0.6206, 0.6755], ["P", 0.7631, 0.2373, 0.9475], ["O", 0.724, 0.8184, 0.7098], ["P", 0.7422, 0.9966, 0.606], ["O", 0.3777, 0.184, 0.5893], ["O", 0.0184, 0.0563, 0.965], ["P", 0.2133, 0.9043, 0.9331], ["O", 0.52, 0.0931, 0.6861], ["O", 0.0485, 0.5003, 0.9656], ["O", 0.9667, 0.0401, 0.8754], ["O", 0.302, 0.1374, 0.6699], ["P", 0.4877, 0.4167, 0.9359], ["O", 0.0539, 0.2235, 0.921], ["Ta", 0.0183, 0.3493, 0.9013], ["O", 0.3613, 0.9742, 0.643], ["O", 0.9749, 0.8374, 0.8478], ["O", 0.5925, 0.651, 0.6803], ["P", 0.0545, 0.7624, 0.8388], ["O", 0.6543, 0.8099, 0.9644], ["P", 0.2893, 0.8828, 0.8007], ["O", 0.3082, 0.7471, 0.8051], ["O", 0.5742, 0.5535, 0.9189], ["O", 0.5258, 0.5395, 0.5896], ["O", 0.9347, 0.7161, 0.8946], ["P", 0.2213, 0.6702, 0.7784], ["O", 0.516, 0.5083, 0.9631], ["O", 0.1773, 0.8524, 0.9612], ["O", 0.8013, 0.8285, 0.9135], ["O", 0.17, 0.3578, 0.9658], ["O", 0.2093, 0.8782, 0.6818], ["O", 0.0941, 0.3077, 0.8709], ["O", 0.5507, 0.6858, 0.8348], ["O", 0.5241, 0.9217, 0.7341], ["O", 0.6399, 0.342, 0.6663], ["O", 0.4933, 0.0395, 0.5872], ["P", 0.5863, 0.6605, 0.7126], ["O", 0.1726, 0.8054, 0.5881], ["O", 0.6283, 0.1304, 0.9318], ["O", 0.1515, 0.6119, 0.6183], ["O", 0.1942, 0.8014, 0.7748], ["O", 0.8159, 0.4033, 0.6279], ["P", 0.9533, 0.1644, 0.8622], ["O", 0.8455, 0.8336, 0.6644], ["O", 0.4613, 0.4324, 0.8564], ["O", 0.1733, 0.493, 0.9254], ["O", 0.9859, 0.9284, 0.5908], ["O", 0.711, 0.8843, 0.8639], ["P", 0.4098, 0.7798, 0.7315], ["P", 0.0535, 0.6882, 0.8913], ["O", 0.3405, 0.6952, 0.7576], ["Ta", 0.1632, 0.1677, 0.9418], ["P", 0.5515, 0.7951, 0.8566], ["O", 0.3491, 0.6735, 0.5877], ["P", 0.0695, 0.6704, 0.603], ["O", 0.2746, 0.755, 0.7158], ["O", 0.1088, 0.5279, 0.7793], ["O", 0.1837, 0.8779, 0.8227], ["O", 0.311, 0.6244, 0.965], ["O", 0.7374, 0.3307, 0.966], ["O", 0.7474, 0.2985, 0.7075], ["P", 0.6609, 0.5761, 0.6043], ["O", 0.3173, 0.524, 0.6287], ["O", 0.867, 0.3239, 0.9264], ["O", 0.675, 0.8696, 0.5875], ["O", 0.4745, 0.8675, 0.8526], ["O", 0.5962, 0.5597, 0.729], ["O", 0.7043, 0.6477, 0.866], ["O", 0.4937, 0.667, 0.8779], ["O", 0.4527, 0.6764, 0.7172], ["O", 0.86, 0.1929, 0.8826], ["O", 0.9805, 0.7063, 0.6209], ["P", 0.7157, 0.8124, 0.6781], ["O", 0.4877, 0.9601, 0.9667], ["O", 0.3951, 0.8107, 0.6734], ["O", 0.7341, 0.7122, 0.6197], ["O", 0.3324, 0.3462, 0.9279], ["O", 0.8195, 0.6802, 0.962], ["Ta", 0.6994, 0.7107, 0.9412], ["O", 0.9195, 0.1462, 0.8345], ["P", 0.5456, 0.5823, 0.8585], ["Ta", 0.8502, 0.8365, 0.8761], ["O", 0.5501, 0.2092, 0.6257], ["O", 0.2966, 0.1776, 0.9664], ["O", 0.6404, 0.3024, 0.5835], ["O", 0.7646, 0.5806, 0.5841], ["O", 0.9774, 0.6244, 0.8273], ["P", 0.5061, 0.9746, 0.9369], ["O", 0.0238, 0.5396, 0.8918], ["O", 0.979, 0.5564, 0.5834], ["O", 0.5178, 0.8695, 0.9219], ["O", 0.6589, 0.903, 0.6688], ["O", 0.8117, 0.1526, 0.9639], ["P", 0.6695, 0.2311, 0.6841], ["O", 0.1608, 0.7714, 0.915], ["O", 0.4077, 0.0208, 0.7976], ["O", 0.5463, 0.3243, 0.9363], ["O", 0.6167, 0.4586, 0.626], ["P", 0.6761, 0.3619, 0.6365], ["Ta", 0.9375, 0.8659, 0.6254], ["P", 0.2444, 0.7536, 0.6847], ["O", 0.8119, 0.1321, 0.5895], ["P", 0.5115, 0.1798, 0.5957], ["O", 0.7206, 0.1674, 0.662], ["Ta", 0.5373, 0.9846, 0.6573], ["P", 0.2518, 0.5516, 0.6066], ["O", 0.1383, 0.7648, 0.866], ["P", 0.254, 0.9981, 0.6597], ["P", 0.1771, 0.4966, 0.955]]}, "definitions": "The barrier for holes is the channel's valence edge less the insulator's, and that for electrons is the insulator's conduction edge less the channel's. By our own rule, the glass's valence edge passes over one filled level for every 20 anions, which in oxides usually puts it 0.2 to 0.7 eV under the highest, and with nitrogen can put it further. Its conduction edge passes over up to as many empty levels that are spread over fewer than ten atoms.", "run_times": ["r²SCAN and HSE06 on the channel's crystal (4 atoms): 11 s on 16 vCPUs (Intel Xeon).", "melt, quench and vibrations of the glass with PET-MAD, 6 runs (105 atoms): 1,913 to 1,965 s each on 4 vCPUs (AMD EPYC).", "r²SCAN relaxation of the glass in the DFT code, 6 runs (105 atoms): 298 to 914 s each on 16 vCPUs (AMD EPYC, Intel Xeon).", "levels of the glass in the DFT code, once with HSE06 and twice with dielectric-dependent PBE0, 6 runs (105 atoms): 235 to 437 s each on 16 vCPUs (AMD EPYC, Intel Xeon).", "melt and quench of the insulator on the channel with PET-MAD, 10 runs (282 atoms): 1,233 to 5,911 s each on 16 vCPUs (AMD EPYC).", "r²SCAN relaxation of the stack in the DFT code, 10 runs (372 atoms): 541 to 1,121 s each on 16 vCPUs (AMD EPYC, Intel Xeon)."]}